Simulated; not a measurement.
{"formula": "LaPt2GaSi", "space_group": "P4/nmm", "property": "electric field gradients and quadrupole couplings", "method": {"name": "r²SCAN", "program": "dft", "known_error": "These runs use's own PAW data, which differ from the ground state's."}, "notes": ["The gradients are for atoms at rest. Vzz is the tensor's principal value of largest size. A coupling is the size of eQVzz/h, for the isotope's tabulated quadrupole moment Q (Stone, IAEA, INDC(NDS)-0833, 2021). A site's number counts its element's sites in the structure's order.", "Spin–orbit coupling is left out, which can move the gradients at and beside Pt. In our tests it moved some heavy elements' by next to nothing, and Bi's in Bi₂Se₃ by over half."], "caution": "Some of these results are doubtful; see the notes after them.", "values": {"sites": {"La": {"Vzz_1e21_V_per_m2": 2.78, "asymmetry": 0.0, "isotope": "139La", "quadrupole_coupling_size_MHz": 13.9, "highest_NQR_line_MHz": 2.97}, "Pt1": {"Vzz_1e21_V_per_m2": 4.45, "asymmetry": 0.0, "Vzz_axis": "along c"}, "Pt2": {"Vzz_1e21_V_per_m2": 4.06, "asymmetry": 0.0, "Vzz_axis": "along c (towards a neighbouring Ga)"}, "Ga": {"Vzz_1e21_V_per_m2": -2.63, "asymmetry": 0.0, "isotope": "69Ga", "quadrupole_coupling_size_MHz": 10.9, "highest_NQR_line_MHz": 5.44}, "Si": {"Vzz_1e21_V_per_m2": -2.92, "asymmetry": 0.0}}}, "structure": {"origin_choice": 2, "cell": {"a": 4.333, "c": 10.081}, "sites": [["La", "2c", 0.25, 0.25, 0.259], ["Pt", "2a", 0.75, 0.25, 0], ["Pt", "2c", 0.25, 0.25, 0.6131], ["Ga", "2c", 0.25, 0.25, 0.8673], ["Si", "2b", 0.75, 0.25, 0.5]], "relaxed_in": "r²SCAN", "starting_structure": "a calculated one from the Open Quantum Materials Database"}, "ground_state": {"method": "r²SCAN", "program": "dft", "energy_above_hull_meV_per_atom": 31, "magnetic_order": "none"}, "notes_on_the_results": {"notes": ["At Pt1, a coarser mesh of k-points changes the gradient by 13%.", "At Pt2, a coarser mesh of k-points changes the gradient by 12%.", "By Löwdin's projections in the DFT code, Pt1's d orbitals hold 9.00 electrons, and dxy + dx²−y² − (dxz + dyz)/2 − dz² is −0.05, with z along the axis of Vzz; Pt2's d orbitals hold 8.91 electrons, and dxy + dx²−y² − (dxz + dyz)/2 − dz² is −0.10, with z along the axis of Vzz. These counts move charge from anions to cations, so they compare only between sites with like neighbours, and to about 0.03 electron. A positive imbalance makes Vzz more positive, but uneven p orbitals, which aren't counted, often outweigh it.", "The gradient at Pt1 and Pt2 is what is left of large parts that cancel.", "At La, Ga and Si, a coarser mesh of k-points may change the gradient by up to a quarter, or by 0.04 × 10²¹ V/m² where it is small.", "We haven't compared a gradient at Pt1 and Pt2 with measurement, so the known error doesn't cover it.", "The remaining notes are on the crystal's structure and ground state.", "The crystal lies 31 meV per atom above another structure of this formula, one from OQMD in space group P4/nmm too but with its atoms arranged differently."]}, "run_times": {"this_property": ["r²SCAN single point with electric field gradients (10 atoms, 2,048 k-points): 54 s on 4 vCPUs (Intel Xeon).", "r²SCAN single point with electric field gradients on a coarser k-mesh as a check (10 atoms, 968 k-points): 70 s on 4 vCPUs (Intel Xeon).", "r²SCAN single point (10 atoms, 486 k-points): 24 s on 4 vCPUs (AMD EPYC).", "Together these used 9.9 vCPU-minutes."]}}